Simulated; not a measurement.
{"formula": "BaPd2Ge", "space_group": "Cmcm", "property": "electric field gradients and quadrupole couplings", "method": {"name": "r²SCAN", "program": "our DFT code", "known_error": "In our tests on 74 crystals, 83 quadrupole couplings of various elements lay typically 10% from the measured ones, and within 25% four times in five, though small ones can be far off."}, "notes": ["The gradients are for atoms at rest. Vzz is the tensor's principal value of largest size. A coupling is the size of eQVzz/h, for the isotope's tabulated quadrupole moment Q (Stone, IAEA, INDC(NDS)-0833, 2021).", "The gradient at Pd is what is left of large parts that cancel. In our repeats of gradients over 0.3 × 10²¹ V/m² that passed our other checks, our DFT code's and VASP's sizes differed by over a quarter at 3 of 36 sites of Pd and 12 of 55 of Pt."], "caution": "Some of these results are doubtful; see the notes after them.", "structure": {"cell": {"a": 4.307, "b": 12.288, "c": 7.111}, "sites": [["Ba", "4c", 0, 0.07, 0.25], ["Pd", "8f", 0, 0.3143, 0.0581], ["Ge", "4c", 0, 0.7942, 0.25]], "relaxed_in": "r²SCAN", "starting_structure": "a calculated one from the Alexandria database"}, "values": {"sites": {"Ba": {"Vzz_1e21_V_per_m2": -12.6, "asymmetry": 0.71, "Vzz_axis": "along b (towards a neighbouring Ge)", "isotope": "137Ba", "quadrupole_coupling_size_MHz": 71.6, "highest_NQR_line_MHz": 38.7}, "Pd": {"Vzz_1e21_V_per_m2": 10.8, "asymmetry": 0.26, "isotope": "105Pd", "quadrupole_coupling_size_MHz": 172, "highest_NQR_line_MHz": 51.0}, "Ge": {"Vzz_1e21_V_per_m2": 3.83, "asymmetry": 0.22, "isotope": "73Ge", "quadrupole_coupling_size_MHz": 18.2, "highest_NQR_line_MHz": 3.02}}}, "ground_state": {"method": "r²SCAN", "program": "our DFT code", "energy_above_hull_meV_per_atom": 55, "magnetic_order": "none"}, "notes_on_the_results": {"notes": ["At Pd and Ge, a coarser mesh of k-points may change the gradient by up to a quarter, or by 0.04 × 10²¹ V/m² where it is small.", "The remaining notes are on the crystal's structure and ground state.", "Another structure of this formula, one from Alexandria in space group Pmmn, lies 32 meV per atom below the crystal."]}, "run_times": {"this_property": ["Our DFT code, r²SCAN single point with electric field gradients, 2 runs (8 atoms): 26 s (1,120 k-points) and 39 s (2,240 k-points) on 16 vCPUs (Intel Xeon)."]}}